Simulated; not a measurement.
{"formula": "Bi4In2S9", "space_group": "P-3c1", "property": "surface energy and band edges", "of": {"face": "(0 1 -1 1)", "termination": "BiS, with S at 0.40 Å beneath it as cut"}, "method": {"name": "r²SCAN+rVV10 on a slab", "program": "dft"}, "notes": ["The cut breaks 8.9 Bi–S (2.75 to 2.90 Å) and 4.5 In–S (2.60 to 2.68 Å) bonds per nm², for the two new faces together.", "The slab is bare and stoichiometric. A learned potential (PET-OMat) chose its cut and starting positions, from which r²SCAN+rVV10 relaxed it.", "The values leave out spin–orbit coupling.", "The remaining notes are on the crystal's structure and ground state.", "The ground state's band edges weren't searched for again with spin–orbit coupling, so its gap with that may be too wide. The ground state's two gaps alone don't show whether spin–orbit coupling has inverted the bands.", "Without spin–orbit coupling, the gap in r²SCAN+rVV10 of a compound of Pb, Bi or Po can be far wider than the real one, as it is in PbTe and Bi₂Te₃.", "With spin–orbit coupling a gap in r²SCAN+rVV10 is usually too narrow, unless the bands are inverted, so it needn't be nearer the real one than the gap without."], "caution": "Some of these results are doubtful; see the notes after them.", "structure": {"cell": {"a": 6.896, "c": 18.559}, "sites": [["Bi", "4d", "1/3", "2/3", 0.02], ["Bi", "4d", "1/3", "2/3", 0.3137], ["In", "4c", 0, 0, 0.1509], ["S", "6f", 0.2833, 0, 0.25], ["S", "12g", 0.0316, 0.348, 0.9142]], "relaxed_in": "r²SCAN+rVV10", "starting_structure": "a calculated one from the Alexandria database", "slab": {"atoms": 60, "thickness_A": 11.4, "surface_cell": {"a": 6.9, "b": 19.8, "gamma": 100.0}}}, "values": {"surface_energy_J_per_m2": null, "ionisation_energy_eV": null, "electron_affinity_eV": null}, "ground_state": {"method": "r²SCAN+rVV10", "program": "dft", "energy_above_hull_meV_per_atom": 69, "magnetic_order": "none"}, "notes_on_the_results": {"notes": ["More than 3.5 Å below the face, neighbouring atoms move 0.6 Å against each other as the slab relaxes, so it may no longer be a piece of this crystal. So its figures are unreliable, and none is given as a value."], "on_the_method": {"known_error": "None applies, since it gives no value."}}, "run_times": {"this_property": ["The learned potential PET-OMat, first guess at the structure, which DFT may not use (30 atoms): 9 s on 4 vCPUs (Intel Xeon).", "The learned potential PET-OMat, screening and relaxations of candidate slabs, 4 runs: from 2.4 min (at most 128 atoms, 1 face) to 7.0 min (at most 128 atoms, 13 faces) on 16 vCPUs (AMD EPYC), summing to 17 min.", "r²SCAN+rVV10 single point, 12 runs: from 11 s (30 atoms, 25 k-points, cell with vacuum) to 2.1 min (120 atoms, 10 k-points, cell with vacuum) on 16 vCPUs (AMD EPYC), summing to 10 min.", "r²SCAN+rVV10 single point, 2 runs (30 atoms, 9 k-points, cell with vacuum): 18 to 27 s each on 4 vCPUs (AMD EPYC).", "r²SCAN+rVV10 single point, 3 runs (30 atoms): from 19 s (50 k-points) to 2.5 min (70 k-points) on 4 vCPUs, summing to 4.6 min.", "r²SCAN+rVV10 relaxation in a fixed cell, 8 runs (cell with vacuum): from 16 s (30 atoms, 16 k-points, 6 steps) to 3.0 min (90 atoms, 4 k-points, 15 steps) on 16 vCPUs (AMD EPYC), summing to 10 min.", "r²SCAN+rVV10 single point with band energies, 4 runs: from 10 s (30 atoms, 36 k-points, bands at 1 k-point) to 2.9 min (120 atoms, 10 k-points, bands at 10 k-points, cell with vacuum) on 16 vCPUs (AMD EPYC), summing to 4.5 min.", "HSE06 single point (30 atoms, 36 k-points): 38 s on 32 vCPUs (AMD EPYC).", "HSE06 single point, 3 runs (cell with vacuum): from 43 s (30 atoms, 9 k-points) to 6.9 min (90 atoms, 3 k-points) on 16 vCPUs (AMD EPYC), summing to 8.6 min.", "Together these used 14 vCPU-hours.", "These runs were for 5 cuts of its faces together."]}}